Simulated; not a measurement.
{"formula": "MgCdTeSe", "space_group": "Cc", "property": "lattice thermal conductivity", "of": {"temperature_K": 300}, "method": {"name": "the phonons' Boltzmann equation with three-phonon, four-phonon and isotope scattering, and wave-like tunnelling between branches, on forces from r²SCAN+rVV10", "program": "The DFT code, phono3py 4.13 and FourPhonon 1.3, with our own scripts for the force constants", "known_error": "In our test of r²SCAN near 300 K on 44 crystals that are bonded in three dimensions, it lay typically 13% above single crystals' measured values and 50% above polycrystals', and one in ten was off by a factor of 2."}, "notes": ["Mg and Cd are ordered here on sites with like surroundings, over which a real sample may mix them at random. The conductivity is the ordered model's. Scattering by disorder is left out, so the disordered alloy's may be several times lower, above all where it mixes unlike masses.", "The conductivity is a mean over directions, for the perfect lattice as it is at 0 K, whether or not that survives to this temperature.", "The force constants were fitted to the forces in 178 randomly displaced supercells, with Born charges found by perturbation theory with r²SCAN.", "The strongest bonds set the cubic forces' share, which says little of a loosely held atom.", "The carriers' medians are weighted by the heat that each mode carries, and that of the free path needn't be the product of the other two. These medians follow whichever modes still carry the heat, so more scattering can raise them.", "Branches are counted from the lowest at each wavevector.", "The phonons' mesh has 1,458 wavevectors, and a listed mode's share of the heat is that of all its equivalent wavevectors together. The modes nearest Γ also stand for the longer waves that the mesh misses, so their shares, and those of the lowest frequencies, depend on the mesh. The four-phonon rates are sampled at random, so the lifetime and share of a mode that is scattered mostly that way can be far off.", "Tunnelling between branches is in the conductivity, and is left out of the shares of the heat and of the medians.", "Wavevectors q are in the reciprocal axes of the conventional cell. After ≡ comes the shortest equivalent one.", "The values leave out spin–orbit coupling.", "The remaining notes are on the crystal's structure and ground state.", "The gap in r²SCAN+rVV10 is typically 20 to 30% too narrow, by our tests.", "With spin–orbit coupling a gap in r²SCAN+rVV10 is usually too narrow, so it needn't be nearer the real one than the gap without."], "values": {"conductivity_W_per_m_K": 4.3, "conductivity_by_axis_W_per_m_K": {"a": 4.7, "b": 3.8, "c": 4.3}, "principal_conductivities_W_per_m_K": [3.8, 4.3, 4.9], "isotopically_pure_conductivity_W_per_m_K": 4.4, "conductivity_in_100_nm_grains_W_per_m_K": 2.1, "conductivity_by_axis_within_one_100_nm_grain_W_per_m_K": {"a": 2.3, "b": 2.0, "c": 2.2}, "frequency_below_which_heat_is_carried_in_100_nm_grains_cm-1": {"50%": 35, "90%": 98}, "percent_of_heat_by_the_lowest_three_branches_in_100_nm_grains": 61, "lattice_thermal_diffusivity_mm2_per_s": 3.3, "isochoric_heat_capacity_MJ_per_m3_K": 1.29, "heat_carriers": {"median_free_path_nm": 120, "median_speed_km_per_s": 1.8, "median_lifetime_ps": 61, "percent_of_heat_capacity_that_carries_half_the_heat": 0.65}, "frequency_below_which_heat_is_carried_cm-1": {"50%": 25, "90%": 67}, "percent_of_heat_by_frequency_cm-1": {"0 to 10": 6, "10 to 20": 24, "20 to 30": 31, "30 to 40": 17, "40 to 50": 5, "50 to 60": 5, "60 to 70": 3, "70 to 80": 1, "80 to 90": 1, "90 to 100": 2, "over 100": 5}, "percent_of_heat_by_branch": {"1": 27, "2": 31, "3": 22, "4": 2, "5": 3, "6": 3, "7 to 24": 12}, "modes_that_carry_the_most_heat": [{"branch": 3, "at": "q = (1/9, 0, 0)", "equivalent_wavevectors": 2, "frequency_cm-1": 21, "speed_km_per_s": 4.0, "lifetime_ps": 150, "percent_of_heat": 2.7}, {"branch": 3, "at": "q = (0, 1/9, 0)", "equivalent_wavevectors": 2, "frequency_cm-1": 16, "speed_km_per_s": 3.6, "lifetime_ps": 220, "percent_of_heat": 2.5}, {"branch": 3, "at": "q = (1/9, 1/9, 0)", "equivalent_wavevectors": 4, "frequency_cm-1": 24, "speed_km_per_s": 3.6, "lifetime_ps": 110, "percent_of_heat": 2.5}, {"branch": 3, "at": "q = (1/9, 1/9, −1/9)", "equivalent_wavevectors": 4, "frequency_cm-1": 24, "speed_km_per_s": 3.5, "lifetime_ps": 98, "percent_of_heat": 2.0}, {"branch": 2, "at": "q = (0, 1/9, 1/9)", "equivalent_wavevectors": 4, "frequency_cm-1": 12, "speed_km_per_s": 2.3, "lifetime_ps": 210, "percent_of_heat": 1.9}, {"branch": 2, "at": "q = (1/9, 0, 0)", "equivalent_wavevectors": 2, "frequency_cm-1": 8, "speed_km_per_s": 1.7, "lifetime_ps": 540, "percent_of_heat": 1.7}, {"branch": 2, "at": "q = (1/9, 1/9, 0)", "equivalent_wavevectors": 4, "frequency_cm-1": 15, "speed_km_per_s": 2.2, "lifetime_ps": 190, "percent_of_heat": 1.7}, {"branch": 3, "at": "q = (0, 0, 1/9)", "equivalent_wavevectors": 2, "frequency_cm-1": 20, "speed_km_per_s": 3.3, "lifetime_ps": 140, "percent_of_heat": 1.6}], "heat_capacity_weighted_anharmonic_linewidth_percent_of_frequency": 1.5, "cubic_forces_at_classical_thermal_displacements_percent_of_harmonic": 24, "four_phonon_percent_of_heat_carrying_phonons_scattering": 18, "tunnelling_percent_of_conductivity": 2}, "structure": {"cell": {"a": 8.828, "b": 8.826, "c": 7.632, "beta": 125.17}, "sites": [["Mg", "4a", 0, 0.1096, 0], ["Cd", "4a", 0.0245, 0.3659, 0.4991], ["Te", "4a", 0.3841, 0.1302, 0.2493], ["Se", "4a", 0.3933, 0.3793, 0.7497]], "relaxed_in": "r²SCAN+rVV10", "starting_structure": "a calculated one from the Open Quantum Materials Database"}, "ground_state": {"method": "r²SCAN+rVV10", "program": "dft", "energy_above_hull_meV_per_atom": 74, "magnetic_order": "none"}, "notes_on_the_results": {"notes": ["The direction of the lowest principal value lies along b.", "The conductivity would be 24% higher without four-phonon scattering, and 1% lower in the relaxation-time approximation.", "Our own correction for the longest sound waves, which phono3py's mesh samples poorly, gives 13% of the conductivity.", "The grains' walls are taken to scatter every phonon. The conductivity in grains includes 0.07 W/(m K) of tunnelling, which was calculated again with the walls' scattering added to the modes' widths. The values by axis within one grain include tunnelling.", "By the fitted force constants, the lowest optical mode at Γ is 45 cm⁻¹, moving the atoms mostly along a, with 54% of its kinetic energy on Cd, 32% on Te and 10% on Se; and the lowest mode of the waves that double the cell, at the zone-boundary point q = (1, 0, 0) ≡ (0, 1, 0), is 32 cm⁻¹, moving the atoms mostly along c, with 49% of its kinetic energy on Cd and 44% on Te. Under 40 cm⁻¹ the fit can be off by tens of cm⁻¹, and can hide a weak instability. A mode can be low because its atoms are heavy, so these shares needn't show which atom is held most loosely.", "A separate calculation of its harmonic spectrum, by frozen waves, found no imaginary mode at its own wavevectors."]}, "run_times": {"this_property": ["Drawing of randomly displaced supercells: 1 s on 4 vCPUs (AMD EPYC).", "r²SCAN+rVV10 single point, 160 runs: from 9 s (24 atoms, 12 k-points) to 30 s (40 atoms, 12 k-points) on 16 vCPUs (AMD EPYC), summing to 38 min.", "r²SCAN+rVV10 single point, 22 runs (24 atoms, 9 k-points): 27 to 33 s each on 4 vCPUs (AMD EPYC), summing to 11 min.", "r²SCAN DFPT permittivity and Born charges with their ground state (8 atoms, 75 k-points, 320-point k-mesh for the density and further k-points of its own for the field's response): 1.7 min on 16 vCPUs (AMD EPYC).", "phono3py and FourPhonon, phonon Boltzmann transport with three-phonon scattering and randomly sampled four-phonon processes, after a fit of force constants to given forces (8 atoms, 1,458 three-phonon q-points): 4.9 min on 16 vCPUs (AMD EPYC).", "Together these used 13 vCPU-hours."]}}